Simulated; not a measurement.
{"formula": "TiPt2Al4", "space_group": "R-3m", "property": "magnetic moments under pressure", "method": {"name": "r²SCAN, from cells of slightly less and more volume with the shape and atoms relaxed, at 0 K", "program": "dft", "known_error": "In our tests of r²SCAN on three strongly magnetic metals, the net moment's fall with pressure was within 12% of the measured one in two of them, but three times too small in YFe₂, and in 29 crystals whose d ln m/d ln V was 1 or more, another meta-GGA found no magnetic order in half, and typically differed by a factor of two in the rest."}, "notes": ["The values leave out spin–orbit coupling.", "The remaining notes are on the crystal's structure and ground state.", "r²SCAN can give a metal moments that are too large, or that the real one lacks, and can choose the wrong order."], "caution": "The crystal's structure or ground state is in some doubt; see the notes after the results.", "values": {"log_moment_slope_with_log_volume": 1.44, "hydrostatic_bulk_modulus_GPa": 155}, "structure": {"cell": {"a": 4.279, "c": 20.883}, "sites": [["Ti", "3a", 0, 0, 0], ["Pt", "6c", 0, 0, 0.2524], ["Al", "6c", 0, 0, 0.1315], ["Al", "6c", 0, 0, 0.3894]], "relaxed_in": "r²SCAN", "starting_structure": "a guess, made by putting other elements into another crystal's structure, and relaxing or resizing it with learned potentials"}, "ground_state": {"method": "r²SCAN", "program": "dft", "energy_above_hull_meV_per_atom": 1, "magnetic_order": "antiferromagnetic", "kind_of_order_is_decided_in_this_method": false}, "notes_on_the_results": {"notes": ["With 2% less and more volume (steps of 0.02 in ln V), and the shape and atoms relaxed, in the same magnetic order, the pressure changes by +3.23 and −2.95 GPa, which is a bulk modulus of 155 GPa. Each 1% of volume changes a by 0.29% and c by 0.42%.", "The integral of the spin density's size, which is 0.20 μB per atom, changes by −2.83% when squeezed and by +2.94% when stretched, so d ln m/d ln V is 1.44.", "The remaining notes are on the crystal's structure and ground state.", "The magnetic order is undecided, since the lowest states are too close to rank with confidence.", "In its magnetic order, a distortion strains the crystal by up to 0.4% and shifts atoms by up to 0.02 Å, which is averaged out in the structure that is given."]}, "run_times": {"this_property": ["r²SCAN relaxation in a fixed cell, 9 runs (14 atoms, 432 k-points, spin-polarised): from 24 s (2 steps) to 39 s (4 steps) on 16 vCPUs (AMD EPYC), summing to 4.5 min."]}}